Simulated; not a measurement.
{"formula": "Ca2LaGeS4Cl3", "space_group": "Cmc2_1", "property": "refractive index and optical absorption", "method": {"name": "r²SCAN by independent particles, moved to HSE06's gap, without excitons, local fields, phonons or spin–orbit coupling", "program": "dft", "known_error": "In our tests on 54 crystals with direct gaps over 1.2 eV, it missed the refractive index measured below the gap by 3% on average, while Abbe numbers were about a quarter too high, and absorption near the edge was often only half the measured."}, "notes": ["r²SCAN misplaces the f levels of La, so the transitions from or to them are unreliable.", "The onsets share the error of HSE06's gap. In our tests on 150 semiconductors to which it gave 1 to 4 eV, HSE06 missed the measured gap by 0.3 eV on average, and was up to about 1 eV too narrow in ionic ones.", "If this is a halide perovskite, its gap with the coupling is far too narrow: in our tests by 0.5 eV with germanium, and in static cubic cells by 1.1 to 2.1 with tin and 1.5 with lead.", "Coordinates of k are in the reciprocal axes of the conventional cell.", "The remaining notes are on the crystal's structure and ground state.", "The gap in r²SCAN is typically 20 to 30% too narrow, by our tests."], "structure": {"cell": {"a": 9.405, "b": 17.406, "c": 6.357}, "sites": [["Ca", "8b", 0.2137, 0.0811, 0], ["La", "4a", 0, 0.3074, 0.0074], ["Ge", "4a", 0, 0.1578, 0.5753], ["S", "4a", 0, 0.0396, 0.7027], ["S", "4a", 0, 0.1629, 0.2254], ["S", "8b", 0.1857, 0.216, 0.7228], ["Cl", "4a", 0, 0.3761, 0.4184], ["Cl", "8b", 0.1792, 0.437, 0.8977]], "relaxed_in": "r²SCAN", "starting_structure": "a calculated one from the Materials Project"}, "values": {"refractive_index_at_long_wavelengths": 2.14, "electronic_permittivity": 4.6, "refractive_index_at_589_nm": 2.22, "refractive_index_at_589_nm_by_polarisation": {"along a": 2.2, "along b": 2.22, "along c": 2.25}, "birefringence_at_long_wavelengths": 0.042, "birefringence_at_589_nm": 0.052, "abbe_number": 20, "onset_of_direct_absorption_at_1_per_μm_eV": 3.84, "onset_above_band_gap_eV": 0.26, "onset_of_direct_absorption_at_10_per_μm_eV": 4.12, "direct_absorption_at_589_nm_per_μm": 0, "efficiency_of_an_ideal_solar_cell_0.5_μm_thick_by_direct_absorption_percent": 0.2}, "ground_state": {"method": "r²SCAN", "program": "dft", "energy_above_hull_meV_per_atom": 0, "magnetic_order": "none"}, "notes_on_the_results": {"notes": ["Every transition is moved up by 0.74 eV, which makes the least direct gap 3.78 eV, as in HSE06. The band gap in HSE06 is 3.58 eV, and without phonons nothing is absorbed between the two.", "The transition across r²SCAN's least direct gap, at a point near k = (0, 0, 0.27), is weak: its Kane energy 2|p|²/m is 0.24 eV, as a mean over polarisations (0.00 along a, 0.73 along b and 0.00 along c). The first transition at that point whose mean Kane energy is 1 eV or more lies 1.23 eV higher.", "Some polarisation reaches 1 per μm at 3.79 eV, and at 3.92 eV all of them do, a spread of 0.13 eV. By axis, it is first reached at 3.85 eV along a, 3.79 eV along b and 3.92 eV along c.", "Up to 11 eV, the mean ε₂, smoothed by 0.1 eV, has peaks of 3.5 at 5.3 eV and 7.4 at 6.9 eV."]}, "run_times": {"this_property": ["HSE06 single point with band energies (22 atoms, 32 k-points, bands at 4 k-points): 64 s on 32 vCPUs (Intel Xeon).", "r²SCAN single point with independent-particle optics (22 atoms, 45 k-points, 230 bands, k·p interpolation between the k-points): 4.5 min on 4 vCPUs (Intel Xeon).", "r²SCAN single point with independent-particle optics (22 atoms, 45 k-points, 1 k-point for the optics, 87 empty bands): 1.7 min on 4 vCPUs (Intel Xeon).", "Together these used 59 vCPU-minutes."]}}